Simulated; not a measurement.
{"formula": "Sc2CoNi3", "space_group": "R-3m", "property": "magnetic ordering temperature, exchange couplings and magnons", "method": {"name": "r²SCAN linear response, with a classical Monte Carlo", "program": "The DFT code and UppASD 6.0.2"}, "notes": ["The spins are turned slightly, with all the electrons free to relax, and the energy is mapped on E = −Σ J e·e over pairs of unit vectors, so a positive J favours parallel spins.", "The Curie–Weiss temperature is much rougher than an ordering temperature, and can have the wrong sign where couplings compete.", "A coupling's neighbours are the number of such pairs that an atom of its first site has, on average.", "The remaining notes are on the crystal's structure and ground state.", "r²SCAN puts the magnetic metals Cr, Fe and Co too low in energy beside many of their compounds, so one that has been made can seem unstable, most of all where that element is among its competing phases.", "r²SCAN can give a metal moments that are too large, or that the real one lacks, and can choose the wrong order."], "structure": {"cell": {"a": 4.867, "c": 11.837}, "sites": [["Sc", "6c", 0, 0, 0.3747], ["Co", "3a", 0, 0, 0], ["Ni", "9d", 0.5, 0, 0.5]], "relaxed_in": "r²SCAN", "starting_structure": "a calculated one from the Alexandria database"}, "values": {"curie_temperature_K": 206, "mean_field_temperature_K": 239, "curie_weiss_temperature_K": 239, "model_keeps_the_order": true, "magnon_bandwidth_meV": 136, "spin_wave_stiffness_meV_Å2": 665, "exchange_stiffness_pJ_per_m": 4.2, "mean_spins_with_what_they_induce_μB": {"Co": 1.28}, "chief_couplings": [{"pair": "Co–Co", "distance_Å": 4.84, "neighbours": 6, "J_meV": 6.16}, {"pair": "Co–Co", "distance_Å": 4.87, "neighbours": 6, "J_meV": 1.38}, {"pair": "Co–Co", "distance_Å": 8.38, "neighbours": 6, "J_meV": -0.33}, {"pair": "Co–Co", "distance_Å": 8.42, "neighbours": 12, "J_meV": 0.44}, {"pair": "Co–Co", "distance_Å": 8.42, "neighbours": 6, "J_meV": -0.05}, {"pair": "Co–Co", "distance_Å": 9.69, "neighbours": 6, "J_meV": 2.15}, {"pair": "Co–Co", "distance_Å": 10.87, "neighbours": 12, "J_meV": 0.22}, {"pair": "Co–Co", "distance_Å": 14.53, "neighbours": 6, "J_meV": 0.4}, {"pair": "Co–Co", "distance_Å": 14.53, "neighbours": 6, "J_meV": 0.0}]}, "ground_state": {"method": "r²SCAN", "program": "dft", "energy_above_hull_meV_per_atom": 44, "magnetic_order": "ferromagnetic"}, "notes_on_the_results": {"notes": ["In this calculation it is a metal. The moments on Sc (0.26 μB) and Ni (0.18 μB) count as induced, and not as spins. Induced moments are by Hirshfeld's partitioning.", "All of one atom's couplings add up to: Co +61.8 meV. The model fades them out between 12 and 24 Å, and each sum is of the faded ones, though the chief couplings are given whole.", "In the model this order is stable against every small turn, so no spiral, canting or other order lies lower.", "The magnons are from linear spin-wave theory without anisotropy. Their stiffness is the geometric mean of three principal values that run from 530 to 1000 meV Å². The higher magnons would be broadened by the electrons' spin flips.", "The response is on a k-mesh of 1,000 points, with a smearing of 0.1 eV.", "A metal's distant couplings converge slowly. In our test on 142 metals of up to 16 atoms, by the force theorem, a k-mesh 1.5 times as fine, with the couplings faded out by 36 Å, changed the mean-field temperature by a median 1%. It changed those stiffnesses and magnon speeds that we would give as values by a median 3%, and one in ten by over 14%, and it reversed the order's stability against small turns in 9 of the metals."]}, "run_times": {"this_property": ["r²SCAN single point (6 atoms, 6×6×6 k-mesh, spin-polarised, light settings): 8 s on 4 vCPUs (AMD EPYC).", "r²SCAN single point with exchange couplings (6 atoms, 10×10×10 k-mesh, spin-polarised): 7.0 min on 4 vCPUs (Intel Xeon).", "UppASD, classical Heisenberg Monte Carlo temperature scan with the model's ground state and spin waves (1 spin and 341 couplings per cell, supercells of some thousands of spins): 4.9 min on 2 vCPUs (Intel Xeon).", "Together these used 39 vCPU-minutes."]}}